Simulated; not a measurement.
{"formula": "Sr7ZrSi6O21", "space_group": "R-3", "property": "elastic stiffness", "method": {"name": "r²SCAN, from the stresses under strains of about 1% with the atoms relaxed, at 0 K", "program": "dft", "known_error": "In our tests of r²SCAN on semiconductors and insulators without moments, the bulk modulus was typically 6% from the measured one (167 crystals), and the shear modulus 4%, mostly too high (57)."}, "notes": ["The constants are the independent ones, in Voigt's notation, with x along a and y in the plane of a and b.", "The first three moduli are a polycrystal's, as Hill's means of Reuss's and Voigt's bounds, and they give the sound speeds and the Debye temperature. The hydrostatic bulk modulus is a single crystal's, in the limit of zero pressure. The minimum conductivity is Cahill's estimate of what vibrations alone would carry in the same solid fully disordered, at high temperature, and isn't the crystal's.", "An elastically stable crystal can still have unstable vibrations.", "The remaining notes are on the crystal's structure and ground state.", "The gap in r²SCAN is typically 20 to 30% too narrow, by our tests."], "structure": {"cell": {"a": 13.467, "c": 9.712}, "sites": [["Sr", "3a", 0, 0, 0], ["Sr", "18f", 0.0284, 0.4522, 0.3222], ["Zr", "3b", 0, 0, 0.5], ["Si", "18f", 0.0553, 0.2198, 0.2612], ["O", "9e", 0.5, 0, 0], ["O", "18f", 0.0077, 0.8743, 0.6164], ["O", "18f", 0.0355, 0.7412, 0.7845], ["O", "18f", 0.073, 0.8909, 0.1394]], "relaxed_in": "r²SCAN", "starting_structure": "a calculated one from the Materials Project"}, "values": {"bulk_modulus_GPa": 89.0, "shear_modulus_GPa": 43.1, "young_modulus_GPa": 111, "poisson_ratio": 0.29, "elastically_stable": true, "elastic_constants_GPa": {"C11": 156, "C12": 56.6, "C13": 65.3, "C33": 118, "C44": 45.3, "C14": -6.9, "C15": -5.2}, "density_g_per_cm3": 3.95, "hydrostatic_bulk_modulus_GPa": 88.4, "bulk_modulus_bounds_GPa": [88.4, 89.5], "shear_modulus_bounds_GPa": [41.9, 44.3], "universal_anisotropy_index": 0.3, "bulk_over_shear_modulus": 2.06, "young_moduli_along_x_y_z_GPa": [114, 114, 78.1], "linear_compressibilities_along_x_y_z_per_TPa": [3.18, 3.18, 4.95], "longitudinal_sound_speed_km_per_s": 6.09, "transverse_sound_speed_km_per_s": 3.31, "mean_sound_speed_km_per_s": 3.69, "debye_temperature_K": 450, "minimum_lattice_thermal_conductivity_W_per_m_K": 1.2}, "ground_state": {"method": "r²SCAN", "program": "dft", "energy_above_hull_meV_per_atom": 24, "magnetic_order": "none"}, "run_times": {"this_property": ["r²SCAN relaxation in a fixed cell for the elastic constants, 5 runs (35 atoms, 54 k-points): from 15 s (2 steps) to 41 s (5 steps) on 16 vCPUs (AMD EPYC), summing to 2.9 min."]}}